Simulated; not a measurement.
{"material": "amorphous Ge₉Se₈₁S₁₀", "nominal_atomic_percent": {"Ge": 9.0, "S": 10.0, "Se": 81.0}, "how_its_cells_were_made": "A learned potential (a NEP) cooled 6 melts of about 100 atoms (starting temperature 1200 K) at 0.7 K/ps, under 0.3 GPa, and another, PET-MAD, annealed them. VASP, in r²SCAN+rVV10 without spin, then relaxed each glass's atoms and volume at 0 K. The melts were cooled under a load, which was chosen to bring six trial glasses near their measured densities. So fast a quench leaves more disorder than a real glass has, and the composition may really crystallise or unmix.", "cell": "Number 3 of 6. One cell's values scatter about the glass's.", "atoms_in_the_cell": {"Ge": 9, "S": 10, "Se": 81}, "structure": {"method": "A learned potential's quench, last relaxed in r²SCAN+rVV10 by our DFT code.", "cubic_cell_side_angstrom": 14.485, "positions_angstrom": {"Ge": [[3.96, 7.14, 7.9], [13.63, 7.1, 11.44], [13.17, 1.95, 9.5], [11.38, 3.09, 5.05], [5.86, 5.19, 10.36], [3.07, 5.07, 5.25], [8.63, 3.56, 2.92], [4.69, 8.28, 4.72], [1.4, 8.07, 14.38]], "S": [[4.47, 7.07, 14.12], [4.73, 8.96, 6.85], [2.12, 6.43, 6.78], [12.54, 4.93, 5.62], [3.03, 7.06, 1.09], [4.91, 6.04, 4.4], [7.66, 6.81, 5.98], [11.91, 1.3, 6.34], [2.48, 11.32, 8.91], [1.01, 0.93, 4.23]], "Se": [[12.36, 9.02, 12.12], [9.25, 5.21, 1.3], [11.49, 11.83, 9.89], [12.23, 1.0, 14.05], [14.34, 10.88, 5.49], [12.17, 5.07, 7.8], [11.78, 2.39, 2.79], [5.04, 11.52, 3.57], [8.11, 11.27, 8.88], [1.45, 0.04, 10.05], [9.89, 10.08, 9.8], [5.7, 5.51, 8.03], [3.41, 7.93, 10.09], [8.2, 7.26, 3.92], [6.42, 1.57, 5.4], [0.14, 3.64, 10.44], [2.15, 11.0, 5.04], [9.62, 1.5, 2.31], [9.13, 7.51, 7.46], [3.7, 4.57, 11.2], [2.71, 14.29, 13.58], [6.82, 13.83, 6.01], [13.63, 14.37, 10.58], [0.77, 2.58, 12.44], [13.11, 8.37, 8.04], [6.97, 12.84, 3.85], [6.6, 9.3, 3.71], [6.37, 3.59, 2.18], [0.79, 12.6, 1.78], [1.81, 13.28, 8.11], [5.61, 9.0, 14.42], [9.84, 5.36, 8.16], [6.67, 7.03, 11.62], [9.13, 3.86, 5.22], [4.65, 11.47, 9.19], [0.3, 7.39, 9.38], [6.84, 2.26, 8.78], [13.8, 10.6, 7.77], [14.31, 9.2, 1.3], [13.64, 10.99, 12.65], [10.11, 10.33, 5.8], [2.34, 9.84, 13.06], [4.75, 12.31, 11.43], [7.92, 10.49, 6.6], [11.13, 12.36, 5.29], [11.95, 5.36, 11.33], [2.7, 9.13, 3.68], [11.49, 7.74, 3.38], [8.34, 12.59, 12.06], [6.6, 1.53, 1.03], [8.5, 13.23, 14.32], [4.59, 1.35, 9.42], [10.09, 0.77, 11.0], [0.3, 3.04, 4.11], [11.41, 5.82, 1.86], [3.82, 10.48, 0.3], [0.68, 6.24, 13.04], [13.6, 2.91, 14.07], [11.2, 11.25, 1.6], [3.07, 1.21, 0.93], [6.48, 13.84, 11.26], [1.87, 4.55, 3.23], [10.86, 2.5, 9.6], [9.88, 6.41, 11.17], [9.27, 9.92, 1.5], [7.43, 3.4, 10.69], [13.88, 1.78, 7.22], [4.31, 2.29, 11.49], [4.1, 1.63, 4.92], [11.66, 7.55, 14.22], [0.54, 13.48, 14.09], [10.15, 1.67, 13.17], [3.26, 3.1, 6.55], [11.63, 12.19, 12.21], [7.51, 11.5, 1.0], [9.54, 7.49, 13.36], [14.09, 14.11, 3.12], [5.59, 8.77, 10.37], [4.94, 0.17, 1.96], [13.8, 7.73, 3.14], [10.56, 12.95, 3.07]]}}, "density": {"method": "The volume that VASP's r²SCAN+rVV10 gave after the learned potential's quench.", "known_error": "It was about 4% under the measured density in 32 chalcogenide glasses and films.", "g_per_cm3": 4.03}, "thermal_conductivity": {"method": "Calculated by the harmonic theory of Allen and Feldman, in r²SCAN+rVV10 without spin, by our plane-wave PAW DFT code. That relaxed the cell's atoms again at its volume, to 0.003 eV/Å, and found its force constants by perturbation theory, at 300 eV and Γ. They were interpolated to 4×4×4 wavevectors, with the long-ranged forces of the Born charges. A mode's diffusivity sums its couplings to the others by the heat flux, and we gave that sum's delta function a Gaussian's standard deviation of 0.37 meV, which is four spacings of the lower half of the modes. The modes have Bose–Einstein statistics, and the structure is frozen at every temperature. Anharmonicity, the long free paths of sound waves, any electrons' heat and a film's interfaces are left out.", "known_error": "It usually reads low, and it failed its check on changes. For about 35 chalcogenide glasses and films at room temperature, it gave a median of about 0.75 of the measured value, and 0.6 to 1.15 for eight in ten. Most bulk selenides read about 0.7, as did Ge₂Sb₂Te₅, the best-measured film, while one laboratory's films and two Te-rich glasses mostly read high. It followed the changes among bulk Ge–Ga–Se glasses, but among like tellurides it did worse than assuming none. Other temperatures are unchecked, and many such glasses soften or crystallise below 600 K.", "at_300_k_w_per_m_k": 0.124, "along_x_y_and_z_at_300_k_w_per_m_k": [0.124, 0.125, 0.122], "by_temperature_w_per_m_k": {"100 K": 0.114, "150 K": 0.12, "200 K": 0.122, "250 K": 0.123, "300 K": 0.124, "400 K": 0.124, "500 K": 0.125, "600 K": 0.125}}, "dielectric_response": {"method": "Perturbation theory in r²SCAN+rVV10 by our DFT code, on one shifted k-point, with the ions' part from the harmonic modes at Γ. One soft mode can dominate that part in a cell.", "known_error": "These weren't checked against measurements, and defect levels in a quenched cell's gap can inflate them. In 99 chalcogenide cells the electronic constant was a median 6% above that of a method in VASP, and the static one 9%.", "electronic_dielectric_constant": 7.2, "static_dielectric_constant": 10.3, "mean_born_charges_e": {"Ge": 2.52, "S": -0.86, "Se": -0.17}}, "run_times": ["r²SCAN+rVV10 relaxation, perturbation theory with a field and Allen–Feldman sums in our DFT code (100 atoms): 1,274 s on 16 vCPUs (AMD EPYC)."]}